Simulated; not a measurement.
{"formula": "TlPdUSe3", "space_group": "Cmcm", "property": "Bader charges", "method": {"name": "r²SCAN+rVV10, with Bader's analysis of the density", "program": "our DFT code", "known_error": "In our tests on over 100 crystals, our DFT code's and VASP's mean charges of an element differed by 0.01 e in the median, and by about 0.3 e at most, in perchlorates, where our DFT code's match a calculation with all the electrons."}, "notes": ["Sites are numbered by element in the order of the structure's list, and are given only where an element's atoms differ by 0.05 e or more.", "A Bader charge is not an oxidation state: in a salt it's usually smaller, and in an alloy it also counts how the atoms share the space.", "Our own script averages the atoms' charges, and gives any maximum of the density on a bond between two like atoms of a non-metal or metalloid to those atoms.", "The values leave out spin–orbit coupling.", "The remaining notes are on the crystal's structure and ground state.", "A partly filled 5f shell has several states in r²SCAN, and a calculation can end in one that is up to 0.1 eV per atom above the lowest, with another gap and another ranking of the magnetic orders.", "The ground state's moments on uranium are the spins alone, without the orbital moments that spin–orbit coupling brings. The real moments on uranium, and their order, may be quite different, or they may vanish.", "r²SCAN puts the filled 5f levels of uranium too high and the empty ones too low, so the real gap may be much wider than r²SCAN's.", "r²SCAN+rVV10 can choose the wrong magnetic order, or give one to a crystal that really has none."], "caution": "The crystal's structure or ground state is in some doubt; see the notes after the results.", "values": {"mean_charges_e": {"Tl": 0.56, "Pd": -0.1, "U": 1.92, "Se": -0.79}, "charges_of_unlike_sites_e": {"Se1": -0.75, "Se2": -0.81}, "mean_basin_volumes_Å3": {"Tl": 28.4, "Pd": 19.2, "U": 19.6, "Se": 27.8}}, "structure": {"cell": {"a": 4.078, "b": 13.864, "c": 10.663}, "sites": [["Tl", "4c", 0, 0.2451, 0.25], ["Pd", "4c", 0, 0.5584, 0.25], ["U", "4a", 0, 0, 0], ["Se", "4c", 0, 0.9425, 0.25], ["Se", "8f", 0, 0.3638, 0.5364]], "relaxed_in": "r²SCAN+rVV10", "starting_structure": "a calculated one from the Open Quantum Materials Database"}, "ground_state": {"method": "r²SCAN+rVV10", "program": "our DFT code", "energy_above_hull_meV_per_atom": 0, "magnetic_order": "antiferromagnetic"}, "notes_on_the_results": {"notes": ["The remaining notes are on the crystal's structure and ground state.", "The ground state's band edges weren't searched for again with spin–orbit coupling, so its gap with that may be too wide."]}, "run_times": {"this_property": ["Our DFT code, r²SCAN+rVV10 single point with Bader charges (24 atoms, 72 k-points, spin-polarised): 8.8 min on 16 vCPUs (Intel Xeon)."]}}